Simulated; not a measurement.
{"formula": "CaAu2Sb2", "space_group": "P2_1/m", "property": "Mössbauer parameters", "of": {"nucleus": "197Au"}, "method": {"name": "r²SCAN+rVV10", "program": "dft", "known_error": "Those of linear gold(I) were 11 to 38% too small, and those of square-planar gold(III) up to 1.9 mm/s off, most of all where the measured one is near zero."}, "notes": ["Spin–orbit coupling is left out, which can move the gradients at and beside Au and Sb. In our tests it moved some heavy elements' by next to nothing, and Bi's in Bi₂Se₃ by over half.", "The line was fitted to shifts from −1.47 to +2.45 mm/s, so one outside that range may be further off."], "structure": {"cell": {"a": 4.708, "b": 4.577, "c": 11.552, "beta": 92.3}, "sites": [["Ca", "2e", 0.2367, 0.25, 0.2661], ["Au", "2e", 0.443, 0.25, 0.8417], ["Au", "2e", 0.654, 0.25, 0.4692], ["Sb", "2e", 0.181, 0.25, 0.6344], ["Sb", "2e", 0.8, 0.25, 0.0251]], "relaxed_in": "r²SCAN+rVV10", "starting_structure": "a calculated one from the Alexandria database"}, "values": {"sites": {"Au1": {"isomer_shift_mm_per_s": null, "quadrupole_splitting_mm_per_s": -3.9, "Vzz_1e21_V_per_m2": -36.5, "asymmetry": 0.22, "Vzz_axis": "towards a neighbouring Sb"}, "Au2": {"isomer_shift_mm_per_s": null, "quadrupole_splitting_mm_per_s": 3.13, "Vzz_1e21_V_per_m2": 28.3, "asymmetry": 0.51, "Vzz_axis": "towards a neighbouring Ca"}}}, "ground_state": {"method": "r²SCAN+rVV10", "program": "dft", "energy_above_hull_meV_per_atom": 62, "magnetic_order": "none"}, "notes_on_the_results": {"notes": ["The parameters are for atoms at rest. Velocities are for the γ ray of 77.3 keV. The splitting has the sign of eQVzz, for the ground level's tabulated quadrupole moment Q of +547 mb (Stone, IAEA, INDC(NDS)-0833, 2021). A site's number counts its element's sites in the structure's order.", "At Au1 the isomer shift comes out as +4.28 mm/s.", "At Au2 the isomer shift comes out as +1.90 mm/s.", "By Löwdin's projections in the DFT code, Au1's d orbitals hold 9.67 electrons, and dxy + dx²−y² − (dxz + dyz)/2 − dz² is +0.11, with z along the axis of Vzz; Au2's d orbitals hold 9.69 electrons, and dxy + dx²−y² − (dxz + dyz)/2 − dz² is −0.05, with z along the axis of Vzz. These counts move charge from anions to cations, so they compare only between sites with like neighbours, and to about 0.03 electron. A positive imbalance makes Vzz more positive, but uneven p orbitals, which aren't counted, often outweigh it.", "The isomer shift is against a source in Pt, from the density at the nucleus by a straight line that is fitted to the measured shifts of 12 sites. It misses those by nearly a fifth of their range, so the shift isn't given as a value."]}, "run_times": {"this_property": ["r²SCAN+rVV10 single point with electric field gradients (10 atoms, 1,620 k-points): 73 s on 16 vCPUs (Intel Xeon).", "r²SCAN+rVV10 single point with electric field gradients on a coarser k-mesh as a check (10 atoms, 756 k-points): 67 s on 4 vCPUs (Intel Xeon).", "r²SCAN+rVV10 single point (10 atoms, 384 k-points): 22 s on 16 vCPUs (AMD EPYC).", "Together these used 30 vCPU-minutes."]}}